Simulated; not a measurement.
{"formula": "RbEuPS4", "space_group": "P2_1/m", "property": "band gap", "method": {"name": "HSE06, without phonons or spin–orbit coupling", "program": "our DFT code", "known_error": "In our tests on three rock-salt chalcogenides of divalent europium, HSE06's gap was 1 to 1.5 eV narrower than the measured one, and we have no test on its other compounds."}, "notes": ["The least direct gap is taken within one spin.", "With divalent europium this gap depends on the code: VASP's is usually about 0.3 eV narrower than our DFT code's.", "HSE06 with spin–orbit coupling isn't set up here for magnets.", "Coordinates of k are in the reciprocal axes of the conventional cell.", "The remaining notes are on the crystal's structure and ground state.", "r²SCAN can make the volume of a compound of divalent Eu 5% too small.", "r²SCAN puts europium's filled 4f states too high, so the real gap may be much wider than r²SCAN's.", "r²SCAN+rVV10 can choose the wrong magnetic order, or give one to a crystal that really has none."], "caution": "The crystal's structure or ground state is in some doubt; see the notes after the results.", "structure": {"cell": {"a": 6.363, "b": 6.645, "c": 9.046, "beta": 108.97}, "sites": [["Rb", "2e", 0.1976, 0.25, 0.4211], ["Eu", "2e", 0.281, 0.25, 0.9618], ["P", "2e", 0.6898, 0.25, 0.805], ["S", "2e", 0.8612, 0.25, 0.041], ["S", "2e", 0.8964, 0.25, 0.6746], ["S", "4f", 0.5127, 0.5026, 0.2398]], "relaxed_in": "r²SCAN+rVV10", "starting_structure": "a calculated one from the Open Quantum Materials Database"}, "values": {"band_gap_eV": 2.14, "gap_type": "indirect, but nearly direct", "valence_top_at": "Γ", "conduction_bottom_at": "zone-boundary point k = (0.5, 0, 0)", "least_direct_gap_eV": 2.16, "least_direct_gap_at": "zone-boundary point k = (0.5, 0, 0)", "band_gap_with_spin_orbit_eV": null}, "ground_state": {"method": "r²SCAN+rVV10", "program": "our DFT code", "energy_above_hull_meV_per_atom": 0, "band_gap_eV": 0.41, "magnetic_order": "ferromagnetic", "kind_of_order_is_decided_in_this_method": false}, "notes_on_the_results": {"notes": ["Both edges belong to the majority spin.", "The remaining notes are on the crystal's structure and ground state.", "The magnetic order is undecided, since the lowest states are too close to rank with confidence."]}, "run_times": {"this_property": ["Our DFT code, HSE06 single point with band energies (14 atoms, 24 k-points, bands at 4 k-points, spin-polarised): 44 s on 16 vCPUs (Intel Xeon)."]}}